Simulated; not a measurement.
{"material": "amorphous SiO₂/largely crystalline HfO₂ with an oxide layer of 50% Bi and 50% La", "family": "dipole layers between amorphous silica and largely crystalline hafnia", "design": {"dopant": "La", "codopant": "Bi", "share": 50}, "added_cations_1e14_per_cm2": {"Bi": 3.63, "La": 3.63}, "method": "Learned potentials made this structure. NEP89 quenched the two films, and PET-MAD relaxed them, and then, with every mass set to 25 u, melted the middle of the stack at 5000 K, held it at 3200 K for 4.5 ps, cooled it to 1400 K in 9 ps and then to 100 K, and relaxed it. r²SCAN at 500 eV (PAW, Γ point, dipole correction) then relaxed it for up to 12 steps, towards 0.12 eV/Å. Atoms tagged 0 stayed where the potentials put them, and those tagged 2 moved as one body. The undoped stacks' and crystalline oxides' values were calculated beforehand in the DFT code, with the same PAW files. A threshold shift is the vacuum step of a blank, which is the same stack with a layer of HfO₂, less this stack's.", "check_against_measurements": "This method missed its check: for six elements, differences between mean shifts were 0.32 V off, where 0.25 was allowed and predicting no change gives 0.44. That supports a large change's direction, and not its size. The other quantities are unchecked. No measured shift was compared for Bi.", "limits": "There is no silicon channel, gate metal or fixed charge, and the layer was put at the interface by hand. The potentials have no explicit long-range electrostatics. PET-MAD's energies favour large dipoles more than r²SCAN's do, so it probably exaggerates differences between layers. The slab's free faces can set its gap. The melt's height is fixed by an assumed volume for each oxide, which the added thickness mostly repeats.", "note": "This is one small glass. Its step scatters from glass to glass by 0.6 to 1.2 V, depending on the layer, so only the mean of many is a prediction. A state's shares are as the DFT code divides it among the atoms, and another division would give other shares.", "zero_of_the_shifts": "The blank only adds HfO₂ to HfO₂, which should shift nothing, yet its vacuum step lies 0.26 ± 0.05 V from that of the stack with no layer, for an unknown cause. So the zero of these shifts is unsure by about that much, and those from the blank were mostly more negative than the measured ones.", "threshold_shift_of_all_cells_V": {"mean": -0.727, "standard_error": 0.077, "cells": 128, "mean_from_the_stack_with_no_layer": -0.463}, "r2SCAN": {"vacuum_step_hafnia_less_silica_eV": -1.171, "slab_gap_eV": 3.938, "highest_filled_state_shares": {"Si": 0.02, "O": 0.8, "Hf": 0.01, "Bi": 0.16, "La": 0.01}, "lowest_empty_state_shares": {"Si": 0.01, "O": 0.45, "Hf": 0.04, "Bi": 0.42, "La": 0.08}, "threshold_shift_V": -0.096, "largest_force_left_eV_per_angstrom": 0.095, "dopants": {"Bi": {"effective_coordination_number": 3.34, "oxygen_bond_angstrom": 2.17, "share_of_its_oxygens_on_Si": 0.36, "share_of_its_oxygens_on_Hf": 0.27}, "La": {"effective_coordination_number": 5.11, "oxygen_bond_angstrom": 2.428, "share_of_its_oxygens_on_Si": 0.4, "share_of_its_oxygens_on_Hf": 0.5}}, "Si_O_Si_bridges": 40, "oxygens_on_one_Si": 16, "O_O_bonds": 0}, "structure_from_the_learned_potentials": {"cell_angstrom": [10.5, 10.5, 30.0], "elements": "Si O Si O O O O O O Si O O Si O O O Si O O O Si O O O Si O O O O O Si O Si Si Si Si Si Si O O O O O Si Si O O O Si O O Si O Si Si O O Si O Si O O O O Si O O O O O Si O O O O Hf O O O O Hf O O Hf O Hf Hf O O O O O Hf O Hf O Hf O Hf Hf Hf O Hf O Hf O Hf O Hf O O Hf O O Hf O Hf O O O O O O Hf Hf Hf Hf O O O O Hf O O O O O O O O O Hf O O O O Bi O O O O Bi O O La Bi O O La O O La Bi La", "tags": "11010110011110111000000011111010111100011100100100101001100110111001000112222112122212121111211211121212221122211211221112111221122222221111221211111111111111111111", "positions_angstrom": [[6.704, 4.539, 11.525], [8.282, 1.66, 10.338], [9.562, 9.841, 6.737], [9.32, 7.097, 12.594], [8.583, 8.67, 6.129], [1.567, 1.165, 12.341], [3.836, 2.041, 11.297], [3.155, 3.699, 8.292], [9.185, 4.072, 6.032], [8.315, 6.233, 17.025], [3.938, 10.213, 10.232], [1.782, 8.734, 10.458], [7.883, 8.182, 9.872], [2.905, 9.26, 8.024], [3.49, 7.742, 14.771], [2.102, 3.865, 12.167], [3.136, 8.944, 9.617], [1.441, 1.63, 7.728], [7.373, 2.01, 6.211], [2.531, 6.176, 7.742], [7.741, 3.559, 6.663], [5.068, 5.57, 8.022], [2.299, 7.861, 5.801], [6.284, 1.317, 8.483], [4.599, 0.593, 11.386], [1.481, 2.659, 10.03], [9.643, 3.534, 15.215], [2.272, 6.467, 12.583], [8.503, 9.629, 10.264], [8.574, 0.166, 7.754], [5.249, 7.235, 10.998], [7.752, 3.458, 8.319], [3.643, 6.771, 13.492], [7.143, 2.429, 9.43], [1.98, 5.327, 11.43], [7.825, 0.341, 11.201], [7.122, 0.737, 7.226], [2.515, 6.272, 6.124], [0.587, 4.054, 7.747], [1.475, 4.782, 16.037], [6.213, 0.543, 11.207], [3.004, 5.402, 10.153], [2.121, 0.061, 5.823], [1.067, 1.28, 6.159], [9.394, 6.129, 11.292], [4.037, 5.784, 5.647], [10.129, 0.573, 5.824], [4.256, 7.718, 9.797], [3.575, 5.255, 8.576], [0.416, 9.106, 7.248], [6.554, 4.256, 13.103], [7.108, 8.424, 6.828], [8.278, 4.96, 11.286], [5.492, 5.781, 6.461], [1.964, 9.177, 6.698], [6.669, 8.034, 10.932], [4.616, 7.559, 12.436], [1.657, 3.068, 8.464], [7.347, 8.009, 8.387], [2.232, 2.379, 11.464], [9.108, 7.141, 10.039], [6.373, 9.893, 6.668], [5.924, 9.472, 15.551], [0.398, 5.538, 11.068], [8.358, 0.066, 17.507], [0.985, 2.749, 5.45], [1.237, 5.369, 5.576], [6.335, 3.306, 10.517], [6.233, 7.219, 6.195], [6.572, 4.59, 6.135], [0.334, 4.105, 6.147], [5.692, 5.686, 10.959], [3.751, 1.222, 15.247], [2.343, 8.189, 22.73], [0.58, 3.255, 24.545], [4.092, 7.075, 23.017], [5.838, 5.669, 22.531], [4.559, 1.999, 20.932], [7.05, 10.217, 18.407], [7.596, 0.448, 24.482], [9.3, 3.034, 20.277], [4.088, 3.259, 24.543], [0.586, 0.446, 24.488], [4.086, 1.824, 23.018], [3.274, 8.614, 17.208], [0.592, 7.072, 23.024], [9.396, 6.173, 20.31], [7.584, 3.258, 24.541], [7.815, 4.406, 20.474], [9.172, 5.918, 18.345], [9.268, 8.336, 19.563], [7.317, 7.472, 17.319], [9.334, 4.408, 24.118], [6.04, 2.735, 18.9], [7.213, 3.061, 17.33], [2.33, 0.412, 22.533], [3.374, 8.481, 19.184], [2.369, 3.12, 18.103], [10.183, 9.951, 20.248], [2.334, 4.407, 24.118], [4.998, 7.825, 16.401], [5.836, 2.94, 22.723], [5.798, 3.76, 20.65], [4.085, 5.699, 24.485], [0.582, 1.822, 23.016], [4.098, 8.507, 24.545], [7.13, 8.181, 19.349], [0.664, 6.963, 20.93], [5.837, 4.409, 24.112], [7.592, 8.508, 24.543], [5.842, 8.192, 22.722], [2.914, 4.895, 17.327], [1.522, 9.678, 19.681], [9.335, 5.668, 22.538], [2.299, 5.632, 20.473], [0.309, 1.581, 20.772], [9.345, 9.66, 24.114], [9.346, 8.19, 22.73], [5.868, 3.036, 15.82], [8.926, 9.478, 16.443], [7.564, 6.913, 20.847], [0.597, 8.505, 24.551], [4.238, 10.255, 19.646], [6.051, 0.551, 20.235], [5.82, 4.917, 14.887], [7.587, 1.824, 23.012], [5.845, 9.657, 24.113], [0.241, 4.462, 20.341], [7.034, 9.513, 20.795], [5.839, 0.415, 22.531], [7.583, 5.7, 24.49], [7.592, 7.075, 23.018], [4.089, 0.448, 24.487], [2.333, 2.936, 22.733], [9.34, 0.415, 22.527], [2.328, 5.664, 22.535], [9.069, 3.03, 18.332], [4.143, 5.302, 13.918], [1.105, 0.412, 15.997], [4.6, 5.671, 16.602], [0.586, 5.697, 24.495], [2.343, 9.658, 24.119], [5.239, 7.874, 18.619], [9.334, 2.942, 22.725], [2.327, 6.297, 18.57], [3.571, 7.176, 20.792], [0.545, 8.914, 16.302], [7.999, 1.362, 16.6], [4.014, 4.517, 20.234], [7.413, 4.934, 16.603], [9.277, 6.6, 15.734], [5.732, 0.962, 14.672], [8.429, 10.41, 12.629], [7.545, 1.865, 20.906], [7.983, 8.423, 14.398], [0.016, 5.229, 14.536], [9.606, 0.376, 18.566], [6.33, 6.858, 14.881], [0.144, 9.203, 11.938], [4.447, 0.057, 12.915], [0.095, 8.854, 14.247], [2.577, 1.481, 19.823], [2.555, 10.48, 14.127], [0.335, 2.476, 16.759]]}, "structure_after_r2SCAN": {"cell_angstrom": [10.5, 10.5, 30.0], "elements": "Si O Si O O O O O O Si O O Si O O O Si O O O Si O O O Si O O O O O Si O Si Si Si Si Si Si O O O O O Si Si O O O Si O O Si O Si Si O O Si O Si O O O O Si O O O O O Si O O O O Hf O O O O Hf O O Hf O Hf Hf O O O O O Hf O Hf O Hf O Hf Hf Hf O Hf O Hf O Hf O Hf O O Hf O O Hf O Hf O O O O O O Hf Hf Hf Hf O O O O Hf O O O O O O O O O Hf O O O O Bi O O O O Bi O O La Bi O O La O O La Bi La", "tags": "11010110011110111000000011111010111100011100100100101001100110111001000112222112122212121111211211121212221122211211221112111221122222221111221211111111111111111111", "positions_angstrom": [[6.793, 4.637, 11.38], [8.351, 1.727, 10.28], [9.562, 9.841, 6.737], [9.378, 7.187, 12.414], [8.583, 8.67, 6.129], [1.646, 1.215, 12.322], [3.877, 2.125, 11.218], [3.155, 3.699, 8.292], [9.185, 4.072, 6.032], [8.385, 6.496, 16.723], [4.017, 10.307, 10.124], [1.942, 8.751, 10.481], [7.967, 8.25, 9.828], [2.905, 9.26, 8.024], [3.534, 7.856, 14.586], [2.131, 3.927, 12.134], [3.245, 8.993, 9.584], [1.441, 1.63, 7.728], [7.373, 2.01, 6.211], [2.531, 6.176, 7.742], [7.741, 3.559, 6.663], [5.068, 5.57, 8.022], [2.299, 7.861, 5.801], [6.284, 1.317, 8.483], [4.654, 0.683, 11.291], [1.478, 2.684, 10.029], [9.632, 3.789, 14.936], [2.259, 6.549, 12.492], [8.565, 9.702, 10.218], [8.574, 0.166, 7.754], [5.346, 7.305, 10.879], [7.752, 3.458, 8.319], [3.661, 6.866, 13.326], [7.146, 2.437, 9.415], [2.014, 5.375, 11.371], [7.885, 0.419, 11.137], [7.122, 0.737, 7.226], [2.515, 6.272, 6.124], [0.587, 4.054, 7.747], [1.542, 5.036, 15.694], [6.276, 0.631, 11.11], [3.08, 5.457, 10.143], [2.121, 0.061, 5.823], [1.067, 1.28, 6.159], [9.473, 6.211, 11.119], [4.037, 5.784, 5.647], [10.129, 0.573, 5.824], [4.401, 7.808, 9.659], [3.575, 5.255, 8.576], [0.416, 9.106, 7.248], [6.688, 4.424, 12.964], [7.108, 8.424, 6.828], [8.349, 5.052, 11.068], [5.492, 5.781, 6.461], [1.964, 9.177, 6.698], [6.785, 8.083, 10.926], [4.609, 7.642, 12.254], [1.657, 3.068, 8.464], [7.347, 8.009, 8.387], [2.277, 2.438, 11.444], [9.23, 7.245, 9.882], [6.373, 9.893, 6.668], [5.987, 9.695, 15.288], [0.455, 5.565, 10.935], [8.448, 0.342, 17.188], [0.985, 2.749, 5.45], [1.237, 5.369, 5.576], [6.361, 3.341, 10.491], [6.233, 7.219, 6.195], [6.572, 4.59, 6.135], [0.334, 4.105, 6.147], [5.769, 5.759, 10.806], [3.86, 1.461, 15.092], [2.428, 8.505, 22.356], [0.665, 3.572, 24.171], [4.177, 7.391, 22.642], [5.922, 5.985, 22.157], [4.641, 2.321, 20.566], [7.109, 10.525, 18.05], [7.681, 0.765, 24.108], [9.396, 3.348, 19.93], [4.173, 3.576, 24.169], [0.671, 0.762, 24.114], [4.17, 2.14, 22.644], [3.32, 8.932, 16.882], [0.677, 7.388, 22.649], [9.486, 6.492, 19.965], [7.668, 3.574, 24.167], [7.902, 4.716, 20.11], [9.284, 6.211, 18.012], [9.338, 8.658, 19.202], [7.37, 7.725, 16.991], [9.419, 4.724, 23.744], [6.157, 2.994, 18.563], [7.349, 3.315, 17.016], [2.415, 0.728, 22.159], [3.441, 8.809, 18.855], [2.391, 3.397, 17.766], [10.256, 10.256, 19.922], [2.419, 4.723, 23.744], [5.061, 8.048, 16.132], [5.92, 3.256, 22.349], [5.885, 4.074, 20.281], [4.169, 6.015, 24.11], [0.667, 2.138, 22.642], [4.183, 8.823, 24.171], [7.2, 8.499, 19.01], [0.754, 7.301, 20.563], [5.922, 4.725, 23.738], [7.676, 8.824, 24.169], [5.927, 8.508, 22.347], [2.954, 5.159, 16.998], [1.59, 9.983, 19.324], [9.42, 5.984, 22.163], [2.37, 5.935, 20.104], [0.399, 1.89, 20.412], [9.43, 9.976, 23.74], [9.43, 8.506, 22.356], [5.947, 3.256, 15.578], [9.006, 9.704, 16.186], [7.644, 7.223, 20.484], [0.681, 8.821, 24.176], [4.322, 10.566, 19.294], [6.133, 0.882, 19.861], [5.888, 5.127, 14.682], [7.672, 2.14, 22.638], [5.93, 9.973, 23.739], [0.332, 4.783, 20.004], [7.118, 9.839, 20.432], [5.924, 0.731, 22.157], [7.668, 6.017, 24.116], [7.676, 7.391, 22.643], [4.173, 0.765, 24.112], [2.418, 3.252, 22.359], [9.425, 0.731, 22.152], [2.413, 5.98, 22.161], [9.196, 3.328, 17.988], [4.188, 5.4, 13.723], [1.183, 0.561, 15.849], [4.697, 5.904, 16.375], [0.671, 6.013, 24.121], [2.428, 9.974, 23.744], [5.3, 8.176, 18.296], [9.419, 3.258, 22.351], [2.365, 6.587, 18.205], [3.642, 7.482, 20.431], [0.603, 9.056, 16.164], [8.125, 1.622, 16.251], [4.105, 4.835, 19.825], [7.482, 5.198, 16.328], [9.342, 6.86, 15.44], [5.817, 1.201, 14.454], [8.476, 10.53, 12.574], [7.639, 2.178, 20.548], [8.002, 8.63, 14.192], [0.038, 5.467, 14.227], [9.665, 0.689, 18.258], [6.354, 7.079, 14.597], [0.27, 9.331, 11.851], [4.528, 0.146, 12.809], [0.274, 8.986, 14.086], [2.661, 1.781, 19.45], [2.694, 10.559, 14.127], [0.403, 2.7, 16.39]]}, "run_times": ["melt and quench of 2 cells with the learned potential PET-MAD, 64 runs (164 atoms): 2,328 to 7,603 s each on 4 vCPUs (AMD EPYC, Intel Xeon).", "r²SCAN relaxation, 128 runs (164 atoms): 131 to 1,027 s each on 16 vCPUs (AMD EPYC, Intel Xeon).", "HSE06 single point, 4 runs (164 atoms): 417 to 1,067 s each on 16 vCPUs (AMD EPYC, Intel Xeon)."]}